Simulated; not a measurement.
{"fragment": "CH3CH2CH2", "formula": "C3H7", "face": "W(110)", "about": "Part of a network of reactions for the thermal atomic layer deposition of W on itself. The slab was cut from the crystal at rev-vdW-DF2's lattice (a = 3.172 Å), and is 6.7 Å thick, with its lowest 50% of atoms held. In rev-vdW-DF2's tests of this slab with Cl, CO and an adatom, a finer k-mesh than the energies' moved an energy of adsorption by up to 0.04 eV (2.1%), a wider cell (where the site was the same) by 0.010 eV (0.5%), and more held layers by 0.02 eV (0.8%), where the percentages are of those energies' mean size.", "method": "Plane-wave PAW DFT. rev-vdW-DF2 made the structures and vibrations, from starts that learned potentials proposed, and r²SCAN+rVV10, optB88-vdW and RPBE are single points on those structures. optB88-vdW is close kin to rev-vdW-DF2, so their agreement shows little, and RPBE has no dispersion, so it binds large fragments too weakly. A star marks what is adsorbed. Each fragment is alone in its cell on a clean face, where a film that grows is crowded and rough. Energies are electronic, with no zero-point energy unless they say so. The slab is W64, with its lowest 32 atoms held, in a cell of 1.14 nm² by 25 Å, with a dipole correction. Its k-mesh is 3×3 for structures and 3×3 for energies, which are extrapolated from a Gaussian smearing of 0.2 eV. Each energy had a search for lower electronic states. rev-vdW-DF2's also tested for a magnet, and the other methods have spin only where it found one. Free molecules and solids were relaxed in rev-vdW-DF2 too, in cells and meshes of their own, and each method has one cutoff for them and the slab. Atoms count as bonded within 1.22 times the sum of their covalent radii plus 0.1 Å, and hollows of different stacking aren't told apart. Wavenumbers are with the slab held still, so by the reduced mass the stretch of a bond to one of its atoms is too low, by up to about half where that atom is much the lighter.", "search": "The learned potential PET-MAD relaxed 112 starts, which were made by docking it at random sites. It then tried 64 changes to the lowest. Another learned potential relaxed 144 more starts. DFT relaxed 5 of the proposed structures.", "known_errors": ["Against 9 binding energies of H, O and small molecules on Ru, Rh and Ir, derived from measurements, the mean absolute error was 0.33 eV (29% of the mean size) in rev-vdW-DF2, 0.49 (43%) in r²SCAN+rVV10, 0.33 (29%) in optB88-vdW and 0.29 (25%) in RPBE. In rev-vdW-DF2, all of them were too strong. RPBE's error is mostly that of NH₃ and two alkanes, which it binds too weakly or not at all. In rev-vdW-DF2, 7 differences between them of over 0.2 eV (0.61 on average) were 25% off, and 100% had the right sign. So rev-vdW-DF2 missed our pass mark (0.2 eV and 25%, with differences under 50% off and 85% right in sign). Trends between faces are barely tested. No measured case had a halogen, a precursor or a large ligand, or was on Mo or a compound.", "A random 75 early fragments were searched again, about three times as hard and from another seed. In rev-vdW-DF2 that found a state over 0.1 eV lower (3% of a mean formation energy) in 6 of them, by at most 0.8 eV. The larger ones among them had had about 50 to 65 starts on PET-MAD, where later ones have 112."], "formation_energy_eV": {"reaction": "3 CH4(g) → CH3CH2CH2* + 2.5 H2(g)", "rev-vdW-DF2": 0.87, "r²SCAN+rVV10": 0.82, "optB88-vdW": 0.99, "RPBE": 2.06, "range": "1.24 eV, 105% of their mean size (0.17 eV without RPBE)", "signs": "agree"}, "in_rev-vdW-DF2": {"bonded": "C to 3 W; H to 1 W (×3); C to 1 W", "bonds_to_the_slab_Å": {"C1–W(s)": [2.26, 2.46, 2.47], "H2–W(s)": [2.15], "H3–W(s)": [2.16], "C4–W(s)": [2.54], "H6–W(s)": [2.02]}, "own_bonds_Å": {"C1–H2": 1.14, "C1–H3": 1.14, "C1–C4": 1.53, "C4–H6": 1.17, "C4–C7": 1.52}, "bader_charge_e": -0.5, "bader_charges_e": {"C1": -0.48, "C4": -0.01, "C7": 0.03}, "work_function_eV": {"clean": 5.02, "with_it": 4.31}, "d_band_centre_of_the_bonded_atoms_when_clean_eV": 0.0, "largest_move_of_a_slab_atom_Å": 0.08, "wavenumbers_cm-1": "83 94 181 193 243 271 395 478 644 715 864 1001 1020 1031 1138 1149 1228 1263 1286 1355 1428 1435 1535 2163 2508 2514 2928 2973 2997 3017", "poses_and_their_eV_above_it_on_the_structures_mesh": [["C to 3 W; H to 1 W (×3); C to 1 W", 0.0], ["C to 3 W; H to 1 W (×3); C to 1 W", 0.03], ["C to 3 W; H to 1 W (×3); C to 1 W", 0.05], ["C to 3 W; H to 1 W (×2)", 0.15]], "structure_Å": "C1 0.00 0.00 1.77; H2 -1.04 -0.35 2.07; H3 -0.02 1.10 2.07; C4 1.04 -0.73 2.61; H5 0.58 -1.57 3.14; H6 1.85 -1.28 1.97; C7 1.85 0.17 3.55; H8 2.67 -0.39 4.02; H9 1.19 0.58 4.33; H10 2.29 1.01 2.99; W(s) -1.52 -0.85 0.03; W(s) 0.29 1.72 0.03; W(s) 1.23 -0.87 0.08"}, "run_times": ["a search for a fragment's poses with the learned potential PET-MAD (74 atoms): 348 s on 16 vCPUs (Intel Xeon).", "relaxations with a learned potential, and not DFT (74 atoms): 26 s on one shared H100.", "rev-vdW-DF2 relaxation of a slab, 6 runs (64 to 74 atoms): 78 to 953 s each on 16 vCPUs (AMD EPYC, Intel Xeon).", "rev-vdW-DF2 single point on a slab, with a search for lower electronic states, 3 runs (64 to 74 atoms): 122 to 950 s each on 16 vCPUs (AMD EPYC, Intel Xeon).", "r²SCAN+rVV10 single point on a slab, with a search for lower electronic states, 2 runs (64 to 74 atoms): 151 to 323 s each on 16 vCPUs (AMD EPYC, Intel Xeon).", "optB88-vdW single point on a slab, with a search for lower electronic states, 2 runs (64 to 74 atoms): 45 to 63 s each on 16 vCPUs (AMD EPYC).", "RPBE single point on a slab, with a search for lower electronic states, 2 runs (64 to 74 atoms): 29 to 75 s each on 16 vCPUs (AMD EPYC, Intel Xeon).", "rev-vdW-DF2 force constants of an adsorbate by finite differences in the DFT code, 2 runs (74 atoms): 787 to 885 s each on 16 vCPUs (AMD EPYC)."]}